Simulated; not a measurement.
{"formula": "Na2HgIn2Br6", "space_group": "C2/m", "property": "Bader charges", "method": {"name": "r²SCAN+rVV10, with Bader's analysis of the density", "program": "our DFT code", "known_error": "In our tests on over 100 crystals, our DFT code's and VASP's mean charges of an element differed by 0.01 e in the median, and by about 0.3 e at most, in perchlorates, where our DFT code's match a calculation with all the electrons."}, "notes": ["A Bader charge is not an oxidation state: in a salt it's usually smaller, and in an alloy it also counts how the atoms share the space.", "Our own script averages the atoms' charges, and gives any maximum of the density on a bond between two like atoms of a non-metal or metalloid to those atoms.", "The values leave out spin–orbit coupling.", "The remaining notes are on the crystal's structure and ground state.", "The gap of a halide in r²SCAN+rVV10 is typically 25 to 35% too narrow, by our tests."], "structure": {"cell": {"a": 7.403, "b": 11.319, "c": 8.69, "beta": 94.34}, "sites": [["Na", "4g", 0, 0.2879, 0], ["Hg", "2c", 0, 0, 0.5], ["In", "4i", 0.4431, 0, 0.3452], ["Br", "4i", 0.3054, 0, 0.8489], ["Br", "8j", 0.2376, 0.3153, 0.7536]], "relaxed_in": "r²SCAN+rVV10", "starting_structure": "a calculated one from the Alexandria database"}, "values": {"mean_charges_e": {"Na": 0.88, "Hg": 0.0, "In": 1.05, "Br": -0.64}, "mean_basin_volumes_Å3": {"Na": 10.0, "Hg": 42.7, "In": 23.3, "Br": 40.8}}, "ground_state": {"method": "r²SCAN+rVV10", "program": "our DFT code", "energy_above_hull_meV_per_atom": 79, "magnetic_order": "none"}, "notes_on_the_results": {"notes": ["The basins leave out 3% of the cell, where the density is under 0.001 electrons per bohr³."]}, "run_times": {"this_property": ["Our DFT code, r²SCAN+rVV10 single point with Bader charges (11 atoms, 120 k-points): 8 s on 16 vCPUs (Intel Xeon)."]}}